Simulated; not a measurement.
{"stack_from_the_bottom_up": "Cu(111) | about 12 N atoms per nm² | Cu(111)", "subject": "The electrical resistance and the adhesion of a join that holds foreign atoms, such as an etch, a precursor or the air leaves, as at the floor of a via in a chip's wiring.", "series": ["Conductors on both sides of about 12 N atoms per nm² (what changes is the conductor)", "N between two crystals of Cu(111) (what changes is its amount)", "About 12 foreign atoms per nm² between two crystals of Cu(111) (what changes is their element)"], "method": {"structure": "Plane-wave PAW r²SCAN in our DFT code, at 0 K, with a smooth cutoff centred on 510 eV and no spin–orbit coupling. The slab has 124 atoms and 66 Å², with vacuum beyond it and a dipole correction. Its crystals share one plane lattice, at which each bulk was relaxed along the normal. Each lead's outer planes keep that bulk's spacing, and the upper ones move as one block. The rest was relaxed with 12 k-points in the plane and 0.2 eV of Gaussian smearing, without spin.", "search": "The learned potentials PET-MAD-XS and PET-MAD proposed forms, in 2,970 relaxations and short anneals. Those varied each crystal's translation and twin, the foreign atoms' places, and the number of each lead's atoms at its face (by whole formula units), which come from or go to its bulk. The first, independent searches ended 0.02, 0.38, 0.39 and 0.39 J/m² over PET-MAD's lowest, and others went on from their forms, so a lower one may well exist. r²SCAN relaxed 13 forms, and the lowest that kept both leads' crystals whole is given, whose start PET-MAD had put 0.05 J/m² over its own. The faces, their orientation and the repeat were chosen, and the foreign atoms were kept at the join and from forming a gas's molecules, so their loss wasn't tried.", "resistance": "Landauer transmission at zero bias between two semi-infinite perfect crystals, from plane-wave PAW DFT in our DFT code, in r²SCAN, PBEsol and LAK (the meta-GGA of Lebeda, Aschebrock and Kümmel), all on one structure. The junction's potential comes from a slab of 244 atoms, with about 15 Å or more of each crystal, k-points that span 38 Å or more, a Gaussian smearing of 0.1 eV and no search for lower electronic states. Each crystal's potential comes from a bulk run of its own. The plane waves fade out smoothly around 510 eV in r²SCAN, 480 eV in PBEsol and 570 eV in LAK. The conductance per area, G, is averaged over the electrons' energies at 300 K, with the atoms at rest, and is summed over 74 inequivalent k-points in r²SCAN, on a fixed mesh of 12×12. With G₁ and G₂ the perfect crystals' ballistic conductances, the specific resistance is 1/G − (1/G₁ + 1/G₂)/2, a formula that takes the arriving electrons' directions to be randomised. 1 fΩ m² is 10⁻¹⁵ Ω m².", "adhesion": "The work of separation is the least that was found for a cut at the join, with the foreign atoms free to take any place on either face, so a fast crack may need more. The leads' atoms only relax after each such move, though that can rebuild a face. None comes from or goes to the bulk on parting, so the faces keep any vacancies of the join. The potentials relaxed 875 partings, and r²SCAN their best 6. Those came from two independent searches, whose works agreed within 0.01 J/m². They tried other places for the foreign atoms only in cuts that ran among them or within about a plane of the nearest, though then from any depth, and only relaxed the other cuts. Each half keeps the stack's plane lattice, and was shaken and relaxed by r²SCAN, with no other search for reconstructions. The energies are single points with 28 k-points and 0.15 eV of smearing, extrapolated to none, each with a search for lower electronic states, which tries other magnetic orders in r²SCAN only. PBEsol and RPBE use r²SCAN's structures, scaled evenly to their own mean volume of the two leads."}, "checks_and_errors": {"resistance": "This method missed its lab check. On sharp joins of 27 pairs of elemental metals, the main method differed from the resistances measured in cold, mostly sputtered multilayers by a factor of 1.8 on average, with 16 too high, and several off by over threefold. A magnet counted by a quarter of the sum of its two spins' resistances. Without the 4 pairs that mix most in those samples the mean factor was 1.6. Where two pairs' measurements differ by over 75%, it ordered them rightly 83% of the time. Through a layer of h-BN it was many orders of magnitude under the one measurement, whose transferred sheet may not have been in clean contact. We found no usable measurement for a conducting liner, a residue or a compound's join. As a second code, SIESTA with TBtrans repeated 88 of our smaller junctions in PBEsol, on the same structures and by the same formula. Of those, 53 had a liner or residue, and 81 were drawn at random. It gave no result on 2 more. It hadn't finished 2 more. Our DFT code's whole resistance differed from SIESTA's by a median 1.9%, and by at most 17%.", "adhesion": "Works of adhesion missed our lab check, on 12 similar pairs, nearly all with Cu. Clean cells at 0 K differed from the measurements, most of which were made hot, by 99% of their size on average (10 too high).", "our_tests_of_these_stacks": "In 12 stacks, longer leads with refined k-points moved the resistance by under 4%, but by 9% through graphene. In eight, denser k-points moved the work by under 1%. The structure is far less sure. Nearly tied forms have differed twofold in resistance. In ten such joins a repeat of 1.6 to 2 times the area, with nearly the same amount, changed the resistance by a median 11% and by up to 33%. It changed the work by a median 11% and by up to 43%, except that the weakest join's doubled. Those changes include any misses of the searches. In 12 drawn at random, a search of twice the effort from another seed ended over 0.01 J/m² lower twice and higher twice, by up to 0.09 J/m² (about 4% of a typical work). ", "limits": "A join with foreign atoms is in the lowest form that was found with the conductors' faces free to rearrange, and not as a process would leave it. Leads of one conductor are aligned or twinned, so their clean join has no ordinary grain boundary and little or no resistance, whereas two conductors' has its own. The repeat is too small for wide islands. Semilocal functionals can make an oxide or a halide conduct too well."}, "layers_in_r²SCAN": {"lower Cu": {"crystal": "fcc", "surface_cells": 12, "principal_strains_in_the_plane_percent": [0.0, 0.0], "strain_along_the_normal_percent": 0.0}, "N": {"atoms": {"N": 8}, "atoms_per_nm2": 12.0, "range_of_their_heights_A": 4.63}, "upper Cu": {"crystal": "fcc", "surface_cells": 12, "principal_strains_in_the_plane_percent": [0.0, 0.0], "strain_along_the_normal_percent": 0.0, "least_angle_between_its_closest_rows_and_those_of_the_crystal_below_deg": 0, "orientation": "the lower lead's, turned by 180° about the normal"}, "the_conductor's_atoms_at_the_join_beyond_two_perfect_faces": -4}, "resistance": {"by_method": {"r²SCAN": {"specific_resistance_fOhm_m2": 3.41, "conductance_per_fOhm_m2": 0.2323, "perfect_crystal's_ballistic_conductance_per_fOhm_m2": 1.12, "percent_of_channels_reflected": 79.2, "change_in_the_resistance_on_every_other_k_point_percent": -0.5}, "PBEsol": {"specific_resistance_fOhm_m2": 3.18, "conductance_per_fOhm_m2": 0.2454, "perfect_crystal's_ballistic_conductance_per_fOhm_m2": 1.11, "percent_of_channels_reflected": 78.0, "change_in_the_resistance_on_every_other_k_point_percent": 0.0}, "LAK": {"specific_resistance_fOhm_m2": 3.6, "conductance_per_fOhm_m2": 0.2226, "perfect_crystal's_ballistic_conductance_per_fOhm_m2": 1.12, "percent_of_channels_reflected": 80.1, "change_in_the_resistance_on_every_other_k_point_percent": -0.9}}, "range_across_methods_as_percent_of_their_mean": 12.3, "what_it_adds_to_a_via_of_10_by_10_nm_in_r²SCAN_ohm": 34.1}, "adhesion": {"the weakest cut": {"work_of_separation_J_m2": {"r²SCAN": 1.8, "PBEsol": 1.77, "RPBE": 1.11}, "N_atoms_on_each_half": {"lower": 4, "upper": 4}, "outer_layers_of_each_relaxed_half_ending_at_its_face": {"lower": "12 Cu / 10 Cu + 4 N (over 0.9 Å)", "upper": "12 Cu / 10 Cu + 4 N (over 0.9 Å)"}, "work_functions_of_the_parted_faces_in_r²SCAN_eV": {"lower half": 4.9, "upper half": 4.9}}}, "other_low_forms": [{"r²SCAN_energy_over_the_given_form_J_m2": 0.0, "the_conductor's_atoms_at_the_join_beyond_two_perfect_faces": -3, "r²SCAN_specific_resistance_fOhm_m2": 3.03}, {"r²SCAN_energy_over_the_given_form_J_m2": 0.007, "the_conductor's_atoms_at_the_join_beyond_two_perfect_faces": -5, "r²SCAN_specific_resistance_fOhm_m2": 4.02}], "bonds_and_charges_in_r²SCAN": {"N": {"its_atoms": {"N": {"atoms": 8, "mean_bader_charge_e": -1.32}}, "their_neighbours": {"N-N": {"shortest_A": 3.69}, "N-Cu": {"shortest_A": 1.84, "within_2.44_A": {"for_each_atom": 6.0, "mean_A": 1.9}}}, "the_leads'_atoms_within_its_range_of_heights": {"Cu": {"atoms": 20, "mean_bader_charge_e": 0.38}}, "the_leads'_atoms_that_it_touches_beyond_that_range": {"Cu": {"atoms": 15, "mean_bader_charge_e": 0.2}}}, "the leads' deeper relaxed planes": {"lower Cu": {"Cu": {"atoms": 15, "mean_bader_charge_e": 0.0}}, "upper Cu": {"Cu": {"atoms": 18, "mean_bader_charge_e": 0.0}}}, "net_bader_charge_e_per_nm2": {"N": -16.0}}, "notes": ["From the bottom up, the repeat's layers of atoms around the N are 12 Cu / 12 Cu / 3 N / 9 Cu / 3 N / 11 Cu / 2 N / 12 Cu / 12 Cu, with 2.1, 1.2, 1.1, 1.2, 1.2, 1.0, 1.2 and 2.1 Å between their mean heights. The plane there that the fewest bonds between the leads' atoms cross has 23% as many as in the lower crystal, counting a bond as fading from 2.6 to 2.91 Å.", "On parting, 14 Cu of the leads moved by over 1 Å (up to 3.0), and the work includes whatever that rebuilding gains."], "structure": {"about": "The relaxed slab. Its first 24 atoms and its next 24 are perfect crystal, which the lower and the upper lead continue.", "cell_A": [[8.7588, 0.0, 0.0], [-4.3794, 7.5854, 0.0], [0.0, 0.0, 33.0]], "atoms_A": [["Cu", -2.92, 5.057, 8.564], ["Cu", 1.46, 0.0, 8.564], ["Cu", 1.46, 2.528, 8.564], ["Cu", 1.46, 5.057, 8.564], ["Cu", 5.839, 0.0, 8.564], ["Cu", 5.839, 2.528, 8.564], ["Cu", -0.73, 3.793, 8.564], ["Cu", -0.73, 6.321, 8.564], ["Cu", 3.65, 1.264, 8.564], ["Cu", 3.65, 3.793, 8.564], ["Cu", 3.65, 6.321, 8.564], ["Cu", -0.73, 1.264, 8.564], ["Cu", -3.65, 6.321, 6.5], ["Cu", 0.73, 1.264, 6.5], ["Cu", 0.73, 3.793, 6.5], ["Cu", 0.73, 6.321, 6.5], ["Cu", 5.109, 1.264, 6.5], ["Cu", 5.109, 3.793, 6.5], ["Cu", -1.46, 5.057, 6.5], ["Cu", 2.92, 0.0, 6.5], ["Cu", 2.92, 2.528, 6.5], ["Cu", 2.92, 5.057, 6.5], ["Cu", 7.299, 0.0, 6.5], ["Cu", -1.46, 2.528, 6.5], ["Cu", 3.636, 3.796, 23.816], ["Cu", 3.636, 1.268, 23.816], ["Cu", -0.744, 6.324, 23.816], ["Cu", -0.744, 3.796, 23.816], ["Cu", 8.015, 1.268, 23.816], ["Cu", 3.636, 6.324, 23.816], ["Cu", 1.446, 5.06, 23.816], ["Cu", 1.446, 2.532, 23.816], ["Cu", 1.446, 0.003, 23.816], ["Cu", 5.825, 5.06, 23.816], ["Cu", 5.825, 2.532, 23.816], ["Cu", 5.825, 0.003, 23.816], ["Cu", 2.906, 5.06, 25.881], ["Cu", 2.906, 2.532, 25.881], ["Cu", 2.906, 0.003, 25.881], ["Cu", -1.474, 5.06, 25.881], ["Cu", 7.285, 2.532, 25.881], ["Cu", 7.285, 0.003, 25.881], ["Cu", 0.716, 6.324, 25.881], ["Cu", 0.716, 3.796, 25.881], ["Cu", 0.716, 1.268, 25.881], ["Cu", 5.096, 6.324, 25.881], ["Cu", 5.096, 3.796, 25.881], ["Cu", 5.096, 1.268, 25.881], ["Cu", -2.17, 3.785, 14.95], ["Cu", 2.181, 3.784, 15.057], ["Cu", 0.016, 2.547, 15.077], ["Cu", 6.574, 1.291, 15.105], ["Cu", 2.179, 6.331, 15.057], ["Cu", 0.016, 7.572, 15.077], ["Cu", 4.354, 5.059, 14.96], ["Cu", -1.447, 2.529, 12.708], ["Cu", -1.391, 5.058, 12.653], ["Cu", 2.933, 0.001, 12.708], ["Cu", 2.974, 2.526, 12.683], ["Cu", 2.922, 5.058, 12.705], ["Cu", 7.353, 0.004, 12.683], ["Cu", 0.71, 1.218, 12.68], ["Cu", 0.718, 3.833, 12.699], ["Cu", 0.718, 6.282, 12.699], ["Cu", 5.089, 1.312, 12.68], ["Cu", 5.084, 3.74, 12.643], ["Cu", -3.675, 6.376, 12.643], ["Cu", -2.177, 3.786, 10.603], ["Cu", -2.177, 6.329, 10.603], ["Cu", 2.199, 1.256, 10.614], ["Cu", 2.201, 3.798, 10.616], ["Cu", 2.201, 6.317, 10.616], ["Cu", 6.579, 1.273, 10.614], ["Cu", 0.002, 2.532, 10.616], ["Cu", 0.018, 5.057, 10.644], ["Cu", 4.381, -0.003, 10.616], ["Cu", 4.381, 2.521, 10.635], ["Cu", 4.377, 5.057, 10.6], ["Cu", 0.001, 0.008, 10.635], ["Cu", 1.403, 5.058, 17.536], ["Cu", 1.441, 2.551, 17.453], ["Cu", -0.73, 1.296, 17.378], ["Cu", 3.602, 6.307, 17.393], ["Cu", 5.874, 2.574, 17.406], ["Cu", 2.192, 1.239, 15.105], ["Cu", -2.168, 6.33, 14.95], ["Cu", -0.705, 6.276, 17.614], ["Cu", 3.649, 1.235, 17.378], ["Cu", 3.601, 3.81, 17.394], ["Cu", 5.118, 1.202, 19.697], ["Cu", 0.72, 6.302, 19.643], ["Cu", 0.719, 3.815, 19.643], ["Cu", 0.738, 1.33, 19.697], ["Cu", -3.616, 6.272, 19.727], ["Cu", 5.143, 3.845, 19.726], ["Cu", 2.845, 2.531, 19.695], ["Cu", -1.465, 7.566, 19.694], ["Cu", -1.443, 5.059, 19.682], ["Cu", -1.465, 2.552, 19.694], ["Cu", 7.225, 0.002, 19.695], ["Cu", 2.908, 5.059, 19.681], ["Cu", 4.363, 2.525, 21.78], ["Cu", -0.011, 7.575, 21.753], ["Cu", -0.001, 5.06, 21.77], ["Cu", -0.011, 2.544, 21.753], ["Cu", 8.743, 0.009, 21.78], ["Cu", 4.375, 5.059, 21.765], ["Cu", 2.17, 3.804, 21.746], ["Cu", 2.177, 1.268, 21.759], ["Cu", -2.189, 6.32, 21.758], ["Cu", -2.189, 3.8, 21.758], ["Cu", 6.557, 1.266, 21.759], ["Cu", 2.17, 6.315, 21.747], ["N", 1.472, 2.495, 13.924], ["N", 2.937, 5.058, 16.181], ["N", 5.851, 0.035, 13.924], ["N", 4.388, 2.557, 18.484], ["N", -4.371, 7.56, 18.484], ["Cu", 1.441, 7.566, 17.453], ["N", -1.449, 7.473, 16.226], ["N", -2.927, 5.058, 13.852], ["Cu", -0.705, 3.84, 17.613], ["Cu", -2.885, 7.543, 17.407], ["N", -1.449, 2.643, 16.226]]}, "run_times": ["r²SCAN relaxation of a bulk crystal, in our DFT code (1 atoms): 4 s on 8 vCPUs (AMD EPYC).", "r²SCAN relaxation of the bulk crystals on their common plane lattice, in our DFT code (1 atoms): 7 s on 8 vCPUs (AMD EPYC).", "search for the stack's forms with the learned potentials PET-MAD-XS and PET-MAD, 10 runs (125 atoms): 1,107 to 6,618 s each on 16 vCPUs (AMD EPYC, Intel Xeon).", "r²SCAN relaxation of the stack, in our DFT code, 13 runs (123 to 128 atoms): 16 to 21 s each on one H200.", "r²SCAN single point of a strained bulk crystal, in our DFT code (1 atoms): 9 s on 16 vCPUs (AMD EPYC).", "r²SCAN single point, in our DFT code, 5 runs (62 to 125 atoms): 30 to 65 s each on one H200.", "search for the weakest cut with the learned potentials PET-MAD-XS and PET-MAD, 2 runs (124 atoms): 550 to 1,094 s each on 16 vCPUs (AMD EPYC).", "r²SCAN relaxation of one of the parted halves, in our DFT code, 12 runs (51 to 73 atoms): 10 to 19 s each on one H200.", "PBEsol relaxation of a bulk crystal, in our DFT code (1 atoms): 6 s on 8 vCPUs (AMD EPYC).", "PBEsol single point, in our DFT code, 3 runs (62 to 124 atoms): 16 to 30 s each on one H200.", "RPBE relaxation of a bulk crystal, in our DFT code (1 atoms): 6 s on 8 vCPUs (AMD EPYC).", "RPBE single point, in our DFT code (62 atoms): 21 s on one H100.", "RPBE single point, in our DFT code, 2 runs (62 to 124 atoms): 18 to 30 s each on one H200.", "r²SCAN transmission in our DFT code, 3 runs (243 to 245 atoms): 97 to 116 s each on one H200.", "PBEsol transmission in our DFT code (244 atoms): 90 s on one H200.", "LAK transmission in our DFT code (244 atoms): 118 s on one H200."]}